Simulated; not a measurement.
{"formula": "W(BO3)2", "space_group": "C2/m", "property": "band gap", "method": {"name": "HSE06, without phonons or spin–orbit coupling, but for the values that name the coupling", "program": "dft", "known_error": "In our tests on 25 oxides of early transition metals to which it gave 2 to 4 eV, HSE06 missed the measured gap, mostly an edge of absorption, by 0.4 eV on average, and was usually too wide."}, "notes": ["The change that spin–orbit coupling makes to the gap is from HSE06 made self-consistent with it."], "structure": {"cell": {"a": 8.718, "b": 5.022, "c": 4.888, "beta": 97.69}, "sites": [["W", "2a", 0, 0, 0], ["B", "4i", 0.3392, 0, 0.2285], ["O", "4i", 0.185, 0, 0.2549], ["O", "8j", 0.0847, 0.2653, 0.7897]], "relaxed_in": "r²SCAN+rVV10", "starting_structure": "a calculated one from the Alexandria database"}, "values": {"band_gap_eV": 2.97, "gap_type": "direct", "valence_top_at": "Γ", "conduction_bottom_at": "Γ", "least_direct_gap_eV": 2.97, "band_gap_with_spin_orbit_eV": 2.93, "least_direct_gap_with_spin_orbit_eV": 2.93}, "ground_state": {"method": "r²SCAN+rVV10", "program": "dft", "energy_above_hull_meV_per_atom": 127, "band_gap_eV": 1.93, "band_gap_with_spin_orbit_eV": 1.88, "magnetic_order": "none"}, "run_times": {"this_property": ["HSE06 single point with band energies (9 atoms, 90 k-points, bands at 1 k-point): 15 s on 16 vCPUs (AMD EPYC).", "HSE06 single point (9 atoms, 36 k-points): 6 s on 16 vCPUs (AMD EPYC).", "HSE06+SOC single point (9 atoms, 36 k-points): 48 s on 16 vCPUs (AMD EPYC).", "Together these used 18 vCPU-minutes."]}}